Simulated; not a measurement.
{"material": "amorphous Ti₅₈Ta₄₂ oxide", "family": "amorphous high-κ oxides", "design": {"base": "Ta", "second": "Ti", "second_percent": 58, "third": null, "third_percent": 0, "fourth": null, "fourth_percent": 0, "nitrogen": 0}, "nominal_atomic_percent": {"O": 68.85, "Ta": 13.08, "Ti": 18.07}, "method": "One cell of this glass, which learned potentials quenched from the melt and DFT then relaxed. One cell's values scatter about the glass's. Springs kept the hot anions from pairing. So fast a quench leaves more disorder than a real glass has, and the composition may really crystallise or unmix. VASP then calculated the cells in r²SCAN+rVV10 at one k-point, without spin. A cell counts as relaxed if no force is over 0.15 eV/Å. A learned potential proposes how the ions follow a strain or a field, and directions in which it slides are pinned. That can leave one cell's modulus a fifth too high. The moduli are Voigt's averages, an upper bound. Neighbours are counted within 1.32 times the cation's usual distance to its three nearest anions, and their means are over the cations. The mean bond length averages each kind of bond's median. The formation energy is from the elements' crystals and molecules, whose runs had their own cutoff and k-meshes, with no correction. The electrons' responses are plain r²SCAN's. The spectrum is of independent electrons on a finer mesh, with the empty bands raised by HSE06's shift. Tauc's line is fitted where α is 30,000 to 200,000 per cm, and no gap is given where it ends well below the cells' lowest transitions. The index is at 633 nm, from ε∞ in a finite field, with that spectrum's dispersion.", "check_against_measurements": {"summary": "Against measurements on dense films and bulk glasses of oxides and oxynitrides, this method's mean error, and its root-mean-square error in a change, were: density 1% low and 5% (45 cases); Young's modulus 18% low and 21% (29 cases); index 1% high and 3% (34 cases); dielectric constant κ 3% low and 37% (76 cases); Tauc gap 13% low and 23% (31 cases, and 1 with no value). Over amorphous materials of all sorts, they were 1% high and 2% for 50 bond lengths, and 1% high and 13% for 53 coordination numbers. No formation energy or thermal conductivity was compared.", "properties": {"density": {"bar": "met", "least_change_taken_as_resolved": "12%"}, "Young's modulus": {"bar": "missed, with an error in a change of 21% (23% among films), against a bar of 11% and 64% for predicting no change", "least_change_taken_as_resolved": "26%"}, "refractive index": {"bar": "missed, with an error in a change of 4.1% among films, against a bar of 3.5% and 19% for predicting no change", "least_change_taken_as_resolved": "7%"}, "dielectric constant κ": {"bar": "missed, with an error in a change of 37% (45% among films), against a bar of 15% and 90% for predicting no change", "least_change_taken_as_resolved": "57%"}, "Tauc gap": {"bar": "missed, with an error in a change of 23%, against a bar of 9% and 39% for predicting no change", "least_change_taken_as_resolved": "26%"}, "mean bond length": {"bar": "missed, with an error in a change of 2.7% among films, against a bar of 2% and 22% for predicting no change", "least_change_taken_as_resolved": "4%"}, "mean coordination number": {"bar": "missed, with an error in a change of 13% (15% among films), against a bar of 10% and 69% for predicting no change", "least_change_taken_as_resolved": "17%"}}}, "atoms_in_the_cell": {"O": 66, "Ta": 12, "Ti": 18}, "density_g_per_cm3": 5.521, "youngs_modulus_gpa": 86.033, "mean_coordination": 5.433, "mean_bond_length_angstrom": 1.937, "formation_energy_ev_per_atom": -3.153, "static_dielectric_constant": 20.459, "refractive_index": 2.225, "tauc_gap_ev": 4.286, "bulk_modulus_gpa": 63.954, "shear_modulus_gpa": 33.717, "electronic_dielectric_constant": 4.704, "hse06_gap_between_levels_at_gamma_ev": 4.361, "failures": [], "structure_from_the_learned_potential": {"cubic_cell_side_angstrom": 10.728, "positions_angstrom": {"O": [[2.032, 2.989, 8.887], [3.448, 3.528, 1.509], [10.683, 3.384, 6.309], [0.282, 1.675, 3.296], [9.723, 0.103, 0.228], [6.592, 4.364, 5.664], [2.152, 6.115, 8.791], [3.207, 0.866, 0.573], [0.194, 6.455, 1.362], [0.849, 9.729, 2.467], [7.155, 8.461, 1.557], [4.925, 0.636, 9.061], [3.733, 1.802, 4.142], [8.232, 6.036, 1.094], [2.36, 0.607, 8.523], [2.003, 10.119, 4.81], [6.986, 4.352, 2.626], [3.619, 5.378, 5.496], [0.714, 9.122, 7.974], [7.179, 0.315, 10.589], [6.54, 10.659, 2.722], [1.408, 4.28, 0.255], [2.65, 2.688, 6.508], [2.415, 7.566, 3.837], [8.954, 8.656, 0.031], [9.917, 4.692, 4.004], [8.173, 6.87, 8.935], [4.219, 2.817, 9.762], [5.409, 6.97, 3.942], [10.238, 2.109, 8.863], [4.711, 4.338, 3.508], [0.761, 1.923, 0.615], [7.327, 1.491, 8.291], [1.355, 9.726, 10.509], [8.672, 2.158, 4.405], [10.222, 4.882, 9.561], [2.807, 6.804, 0.628], [6.528, 3.651, 9.528], [7.589, 9.01, 4.232], [6.603, 9.559, 7.711], [10.432, 8.785, 5.445], [5.247, 2.667, 7.276], [0.527, 0.842, 6.53], [5.841, 5.738, 7.925], [10.658, 6.355, 6.982], [8.412, 4.386, 7.555], [5.119, 7.723, 6.519], [4.656, 8.61, 1.615], [0.14, 7.398, 9.547], [10.155, 7.468, 3.502], [9.015, 0.087, 2.642], [9.841, 4.07, 1.606], [7.946, 7.312, 6.48], [5.269, 5.73, 0.762], [1.632, 3.684, 4.198], [5.861, 2.385, 1.068], [8.746, 10.63, 5.877], [4.12, 0.344, 6.772], [4.582, 9.373, 4.301], [6.26, 0.734, 5.423], [9.367, 10.22, 8.478], [3.756, 8.624, 9.645], [8.532, 2.494, 10.65], [2.499, 7.779, 6.473], [6.071, 7.699, 9.789], [8.02, 6.376, 3.873]], "Ta": [[3.669, 0.151, 4.965], [5.285, 4.089, 1.661], [1.311, 6.122, 10.549], [6.507, 7.631, 7.756], [10.208, 3.316, 10.709], [7.84, 0.499, 4.366], [6.536, 4.076, 7.683], [2.595, 2.672, 0.106], [3.763, 7.173, 5.193], [9.548, 5.83, 2.492], [3.045, 10.329, 9.901], [6.395, 5.308, 4.128]], "Ti": [[6.05, 1.951, 10.059], [9.406, 5.751, 8.146], [5.926, 8.967, 2.966], [0.829, 2.375, 7.461], [0.047, 0.55, 1.983], [10.427, 3.078, 4.487], [8.77, 7.849, 4.878], [6.033, 0.477, 7.314], [1.29, 7.312, 7.734], [8.052, 10.112, 1.137], [8.779, 1.043, 9.426], [4.49, 7.485, 0.259], [10.303, 10.121, 6.777], [7.687, 7.338, 0.035], [10.511, 9.254, 9.728], [3.181, 3.534, 4.821], [3.624, 2.051, 8.028], [1.001, 8.683, 3.933]]}}, "structure_relaxed_by_dft": {"cubic_cell_side_angstrom": 10.714, "positions_angstrom": {"O": [[2.043, 3.015, 8.858], [3.476, 3.572, 1.459], [10.674, 3.371, 6.293], [0.286, 1.647, 3.304], [9.708, 0.106, 0.229], [6.563, 4.391, 5.677], [2.165, 6.099, 8.794], [3.222, 0.864, 0.593], [0.227, 6.402, 1.41], [0.829, 9.696, 2.461], [7.121, 8.417, 1.559], [4.92, 0.606, 9.059], [3.742, 1.82, 4.107], [8.252, 6.017, 1.081], [2.346, 0.636, 8.54], [2.037, 10.124, 4.788], [7.003, 4.343, 2.614], [3.644, 5.384, 5.432], [0.715, 9.121, 7.978], [7.171, 0.287, 10.572], [6.523, 10.631, 2.699], [1.393, 4.251, 0.23], [2.645, 2.692, 6.481], [2.421, 7.56, 3.782], [8.955, 8.633, 0.08], [9.888, 4.688, 4.049], [8.174, 6.905, 8.927], [4.218, 2.788, 9.736], [5.407, 6.983, 3.89], [10.234, 2.119, 8.866], [4.723, 4.324, 3.457], [0.763, 1.917, 0.627], [7.318, 1.489, 8.286], [1.37, 9.738, 10.508], [8.654, 2.139, 4.393], [10.18, 4.904, 9.6], [2.826, 6.774, 0.652], [6.5, 3.65, 9.547], [7.581, 9.011, 4.216], [6.58, 9.551, 7.673], [10.413, 8.797, 5.438], [5.259, 2.642, 7.273], [0.519, 0.831, 6.517], [5.825, 5.732, 7.961], [10.639, 6.367, 7.012], [8.405, 4.37, 7.571], [5.106, 7.689, 6.508], [4.61, 8.672, 1.564], [0.16, 7.396, 9.575], [10.153, 7.444, 3.525], [8.999, 0.086, 2.639], [9.821, 4.028, 1.649], [7.931, 7.317, 6.469], [5.329, 5.774, 0.749], [1.628, 3.689, 4.167], [5.864, 2.346, 1.082], [8.695, 10.632, 5.896], [4.099, 0.358, 6.781], [4.566, 9.33, 4.299], [6.18, 0.697, 5.372], [9.338, 10.189, 8.491], [3.716, 8.588, 9.601], [8.506, 2.476, 10.64], [2.469, 7.765, 6.43], [6.065, 7.738, 9.767], [7.999, 6.376, 3.851]], "Ta": [[3.708, 0.173, 4.952], [5.331, 4.094, 1.612], [1.31, 6.119, 10.56], [6.497, 7.625, 7.752], [10.186, 3.31, 0.001], [7.812, 0.477, 4.347], [6.53, 4.075, 7.686], [2.593, 2.669, 0.1], [3.761, 7.195, 5.153], [9.529, 5.804, 2.516], [3.082, 10.324, 9.889], [6.363, 5.308, 4.115]], "Ti": [[6.052, 1.93, 10.059], [9.389, 5.747, 8.164], [5.871, 8.94, 2.93], [0.828, 2.366, 7.451], [0.056, 0.54, 1.972], [10.401, 3.058, 4.477], [8.758, 7.844, 4.868], [6.019, 0.485, 7.284], [1.309, 7.304, 7.743], [8.033, 10.08, 1.148], [8.77, 1.039, 9.41], [4.483, 7.482, 0.245], [10.273, 10.103, 6.783], [7.674, 7.323, 0.045], [10.509, 9.251, 9.746], [3.181, 3.54, 4.786], [3.611, 2.059, 8.013], [1.014, 8.671, 3.936]]}}, "run_times": ["melt and quench on the learned potential PET-MAD-S 1.6 (with VASP's single points, to correct its pressure), 3 runs (103 atoms): 5,602 to 8,172 s each on 4 vCPUs (AMD EPYC).", "r²SCAN+rVV10 relaxation in VASP, 6 runs (96 to 103 atoms): 533 to 8,308 s each on 16 vCPUs (AMD EPYC, Intel Xeon).", "r²SCAN response to a field in VASP, 4 runs (96 to 103 atoms): 867 to 3,500 s each on 16 vCPUs (AMD EPYC, Intel Xeon).", "r²SCAN+rVV10 force constants in VASP, 4 runs (96 to 103 atoms): 612 to 1,184 s each on 16 vCPUs (AMD EPYC).", "r²SCAN+rVV10 elastic constants in VASP, 6 runs (96 to 103 atoms): 899 to 1,619 s each on 16 vCPUs (AMD EPYC, Intel Xeon).", "HSE06 levels in VASP, 4 runs (96 to 103 atoms): 180 to 322 s each on 16 vCPUs (AMD EPYC, Intel Xeon).", "r²SCAN optical spectrum in VASP, 4 runs (96 to 103 atoms): 924 to 1,248 s each on 16 vCPUs (AMD EPYC).", "melt and quench on the learned potential PET-MAD-S 1.6, 3 runs (96 atoms): 8,002 to 9,063 s each on 4 vCPUs (AMD EPYC)."]}